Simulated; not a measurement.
{"formula": "Ba6PdP2", "space_group": "C2/m", "property": "magnetic moments under pressure", "method": {"name": "r²SCAN+rVV10, from cells of slightly less and more volume with the shape and atoms relaxed, at 0 K", "program": "dft", "known_error": "In our tests of r²SCAN on three strongly magnetic metals, the net moment's fall with pressure was within 12% of the measured one in two of them, but three times too small in YFe₂, and in 29 crystals whose d ln m/d ln V was 1 or more, another meta-GGA found no magnetic order in half, and typically differed by a factor of two in the rest."}, "notes": ["Its molecules, chains or layers are only weakly bound to one another, so the modulus, and any slope per GPa, is rough."], "caution": "The crystal's structure or ground state is in some doubt; see the notes after the results.", "structure": {"cell": {"a": 20.473, "b": 4.622, "c": 9.307, "beta": 103.75}, "sites": [["Ba", "4i", 0.1587, 0, 0.0971], ["Ba", "4i", 0.1731, 0, 0.5708], ["Ba", "4i", 0.4904, 0, 0.758], ["Pd", "2a", 0, 0, 0], ["P", "4i", 0.3328, 0, 0.667]], "relaxed_in": "r²SCAN+rVV10", "starting_structure": "a calculated one from the Alexandria database"}, "values": {"log_moment_slope_with_log_volume": -1.43, "hydrostatic_bulk_modulus_GPa": 13.0}, "ground_state": {"method": "r²SCAN+rVV10", "program": "dft", "energy_above_hull_meV_per_atom": 44, "magnetic_order": "ferromagnetic", "kind_of_order_is_decided_in_this_method": false}, "notes_on_the_results": {"notes": ["With 2% less and more volume (steps of 0.02 in ln V), and the shape and atoms relaxed, in the same magnetic order, the pressure changes by +0.27 and −0.25 GPa, which is a bulk modulus of 13.0 GPa. Each 1% of volume changes a by 0.36%, b by 0.24% and c by 0.49%, and the angles too.", "The integral of the spin density's size, which is 0.22 μB per atom, changes by +2.83% when squeezed and by −2.91% when stretched, so d ln m/d ln V is −1.43. The net moment changes by +0.058 and −0.057 μB per formula unit.", "The remaining notes are on the crystal's structure and ground state.", "The magnetic order is undecided, since a rougher run with opposed spins, which are slight within the atomic spheres, ended near or below parallel spins and wasn't followed up. DFT often gives a metal weak moments that the real one lacks, so this one's may not be real."]}, "run_times": {"this_property": ["r²SCAN+rVV10 relaxation in a fixed cell, 7 runs (9 atoms, 240 k-points, spin-polarised): from 24 s (1 step) to 2.9 min (4 steps) on 16 vCPUs, summing to 11 min."]}}